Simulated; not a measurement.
{"formula": "Gd6RhCl10", "space_group": "P-1", "property": "Mössbauer parameters", "of": {"nucleus": "155Gd"}, "method": {"name": "r²SCAN+rVV10", "program": "dft", "known_error": "In our tests its isomer shifts missed 17 measured ones by 0.02 mm/s on average, of a range of 0.7."}, "notes": ["The parameters are for atoms at rest. Velocities are for the γ ray of 86.5 keV. The coupling is eQVzz, for the ground level's tabulated quadrupole moment Q of +1270 mb (Stone, IAEA, INDC(NDS)-0833, 2021). A site's number counts its element's sites in the structure's order.", "The isomer shift is against a source in SmPd₃, from the density at the nucleus by a straight line that is fitted to the measured shifts of 17 sites. Thirteen of those sites are in closely related silicides, and none is in an oxide. In our tests on three metals, Vzz was 0.4 to 1.6 times the measured one.", "Spin–orbit coupling is left out, which can move the gradients at and beside Gd. In our tests it moved some heavy elements' by next to nothing, and Bi's in Bi₂Se₃ by over half.", "The gradients are those of the magnetic state, whose order, uneven filling of the orbitals or slight distortion can give a site a gradient or an asymmetry that the structure's symmetry forbids.", "The remaining notes are on the crystal's structure and ground state.", "r²SCAN+rVV10 can choose the wrong magnetic order, or give one to a crystal that really has none."], "caution": "The crystal's structure or ground state is in some doubt; see the notes after the results.", "structure": {"cell": {"a": 7.123, "b": 8.847, "c": 8.781, "alpha": 110.52, "beta": 108.3, "gamma": 96.9}, "sites": [["Gd", "2i", 0.0185, 0.8937, 0.6872], ["Gd", "2i", 0.1391, 0.7465, 0.0535], ["Gd", "2i", 0.3918, 0.2057, 0.1625], ["Rh", "1a", 0, 0, 0], ["Cl", "2i", 0.0968, 0.8341, 0.3744], ["Cl", "2i", 0.1869, 0.6339, 0.7315], ["Cl", "2i", 0.2569, 0.4572, 0.0771], ["Cl", "2i", 0.3786, 0.2884, 0.4814], ["Cl", "2i", 0.4411, 0.0774, 0.8268]], "relaxed_in": "r²SCAN+rVV10", "starting_structure": "a guess, made by putting other elements into another crystal's structure, and relaxing or resizing it with learned potentials"}, "values": {"sites": {"Gd1": {"isomer_shift_mm_per_s": 0.57, "quadrupole_coupling_mm_per_s": -3.41, "Vzz_1e21_V_per_m2": -7.74, "asymmetry": 0.37, "Vzz_axis": "along its bonds to Cl and Rh"}, "Gd2": {"isomer_shift_mm_per_s": 0.53, "quadrupole_coupling_mm_per_s": -7.21, "Vzz_1e21_V_per_m2": -16.4, "asymmetry": 0.6, "Vzz_axis": "along its bonds to Cl and Rh"}, "Gd3": {"isomer_shift_mm_per_s": 0.52, "quadrupole_coupling_mm_per_s": -7.11, "Vzz_1e21_V_per_m2": -16.1, "asymmetry": 0.37, "Vzz_axis": "along its bonds to Cl and Rh"}}, "mean_isomer_shift_mm_per_s": 0.54}, "ground_state": {"method": "r²SCAN+rVV10", "program": "dft", "energy_above_hull_meV_per_atom": 21, "magnetic_order": "antiferromagnetic"}, "notes_on_the_results": {"notes": ["No hyperfine field is given, since in our tests at Eu and Gd its contact part was 3 to 8 times the whole measured field.", "The remaining notes are on the crystal's structure and ground state.", "In r²SCAN+rVV10, a gap as narrow as this crystal's is often half the real one, or less."]}, "run_times": {"this_property": ["r²SCAN+rVV10 single point with electric field gradients (34 atoms, 126 k-points, spin-polarised): 15 min on 16 vCPUs (AMD EPYC)."]}}